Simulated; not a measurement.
{"material": "Pbca HfO₂(001) on Fm-3m Ni(100)", "what": "A dielectric film's permittivity, and the inverse capacitance of its ideal interface, calculated in r²SCAN+rVV10", "check_against_measurements": "The interface capacitance from this method failed its check against measurements, so it is only an ideal, abrupt interface's and shouldn't be taken for a real device's. On six measured capacitors it did worse than guessing, being about 60 m²/F too low for two of amorphous Al₂O₃, for which sapphire stood in, and from 7 too low to 9 too high for the others. The permittivities were far better than guessing, but also missed the bars that were set beforehand: the static one through a few crystals with soft modes, and the electronic one narrowly.", "cell": {"method": "Both lattices are from r²SCAN+rVV10 in VASP, and the electrode is strained to fit the film. This is the pair's smallest fit, whose faces needn't be those that would grow. The learned potential PET-MAD, with D3's dispersion, relaxed 32 placings and chose the endings and how the two lie. The potential has no spin, so it held the electrode rigid, with stand-ins for any Fe or Co. r²SCAN+rVV10 in our DFT code then relaxed the stack to 0.01 eV/Å, within any symmetry that it nearly had, and with the electrode's last 3 Å held where that potential left it. In DFT the electrode started as a ferromagnet. It wasn't searched for unstable modes, and nothing tests whether the two would react.", "film": {"bulk_lattice_lengths_A": [5.037, 9.968, 5.214], "atoms": 108, "thickness_between_outer_atoms_A": 23.1, "plane_at_the_interface_before_relaxing": "2 O"}, "electrode": {"bulk_lattice_lengths_A": [3.469, 3.469, 3.469], "atoms": 48, "thickness_between_outer_atoms_A": 8.6, "plane_at_the_interface_before_relaxing": "8 Ni", "strain_in_the_plane": "+2.7% and +1.6%"}, "shortest_distance_across": "1.94 Å, from the electrode's Ni to the film's O"}, "definitions": "The permittivity is along the film's normal. For a film of thickness t, 1/C per area is t/(ε ε₀) plus this one interface's inverse capacitance, and a capacitor's other interface adds its own. t counts from where the film would begin if all its atoms had the density of its middle, and each Å by which that plane is moved into the film adds 11.29/ε m²/F. A negative value only means that the film acts thinner than t. The added oxide thickness is the same quantity in Å of SiO₂. The electrode's imperfect screening is included. A small part of that, the Fermi level's rise within its bands, was worked out from its levels outside the program. Here t counts from 1.15 Å above the electrode's highest atom. Our DFT code's own output counts t from the input's dielectric_boundary, midway between the two sides, and lacks that small part, so it prints another value.", "with_relaxed_ions": {"method": "r²SCAN+rVV10, with electrons drawn in by a charged sheet over the film. The ions relax in its field, at 0 K, with the film free along its normal and in shear but clamped in its plane. Constant forces cancel those that the first relaxation left.", "program": "our DFT code", "no_value": "It ran out of memory."}, "with_frozen_ions": {"method": "r²SCAN+rVV10, on 5×3 k-points with 0.15 eV of Gaussian smearing. A charged sheet over the film draws in 3×10¹² electrons per cm², and the values come from a straight line through the potential's change in the film. The ions are frozen.", "program": "Our DFT code (PAW, 500 eV)", "known_error": "The permittivity was 5% too high on average, against 36 measured crystals. This inverse capacitance wasn't compared with measurements. A k-mesh twice as fine moved it by up to 0.3 m²/F on ten electrodes. VASP repeated it within 0.5 on five of the six stacks that had a value in both codes.", "moment_of_the_cell_bohr_magnetons": 35.6, "errors_from_the_lines_bend_and_any_leak_alone": {"permittivity": 0.003, "inverse_capacitance_m2_per_F": 0.02}, "electronic_permittivity": 4.77, "inverse_interface_capacitance_m2_per_F": -0.7, "added_oxide_thickness_A": -0.2}, "bulk_crystal": {"method": "The dielectric response of the film's bulk crystal in r²SCAN+rVV10, along the film's normal, at 0 K and in a fixed cell", "program": "our DFT code", "known_error": "Against measurements, the electronic value was 5% too high on average (41 crystals). The static one was a median of 5% off (43), but up to 60% too high where a mode is soft, and over three times too high in rutile.", "pressure_at_this_lattice_GPa": 1.1, "static_permittivity": 18.9, "electronic_permittivity": 4.77}, "structure": {"about": "As relaxed above. The first 108 atoms are the film's.", "cell_in_the_plane_A": [[5.037, 0.0], [0.0, 9.968]], "symbols": "O O O O Hf Hf Hf Hf O O O O O O O O Hf Hf Hf Hf O O O O O O O O Hf Hf Hf Hf O O O O O O O O Hf Hf Hf Hf O O O O O O O O Hf Hf Hf Hf O O O O O O O O Hf Hf Hf Hf O O O O O O O O Hf Hf Hf Hf O O O O O O O O Hf Hf Hf Hf O O O O O O O O Hf Hf Hf Hf O O O O Ni Ni Ni Ni Ni Ni Ni Ni Ni Ni Ni Ni Ni Ni Ni Ni Ni Ni Ni Ni Ni Ni Ni Ni Ni Ni Ni Ni Ni Ni Ni Ni Ni Ni Ni Ni Ni Ni Ni Ni Ni Ni Ni Ni Ni Ni Ni Ni", "positions_A": "2.50 5.09 38.98; 4.75 10.07 38.98; 2.04 7.92 38.70; 0.17 2.94 38.70; 3.64 3.89 37.95; 3.61 8.87 37.95; 1.40 6.31 37.79; 0.81 1.32 37.79; 2.75 2.19 37.37; 4.50 7.18 37.37; 2.45 4.89 36.48; 4.80 9.88 36.48; -0.06 4.91 36.65; 2.27 9.89 36.65; 0.27 2.30 36.02; 1.94 7.28 36.02; 3.72 6.23 35.50; 3.52 1.25 35.50; 1.14 3.95 35.13; 1.07 8.93 35.13; 4.29 7.98 34.64; 2.96 2.99 34.64; -0.09 5.31 34.08; 2.30 0.33 34.08; 2.44 5.36 33.90; 4.81 0.38 33.90; 1.72 7.99 33.35; 0.49 3.01 33.35; 3.65 3.94 32.87; 3.60 8.92 32.87; 1.11 6.24 32.50; 1.10 1.26 32.50; 3.00 2.20 32.04; 4.24 7.18 32.04; 2.36 4.85 31.43; -0.15 9.84 31.43; 4.88 4.86 31.33; 2.37 9.84 31.33; 0.49 2.20 30.73; 1.72 7.18 30.73; 3.61 6.24 30.26; 3.64 1.25 30.26; 1.13 3.94 29.89; 1.08 8.93 29.89; 4.23 7.99 29.42; 3.02 3.00 29.42; -0.14 5.32 28.83; 2.35 0.34 28.83; 2.38 5.33 28.71; 4.87 0.34 28.71; 1.71 7.99 28.11; 0.50 3.01 28.11; 3.65 3.94 27.64; 3.60 8.92 27.64; 1.08 6.24 27.28; 1.13 1.26 27.28; 3.02 2.19 26.81; 4.22 7.17 26.81; 2.35 4.85 26.22; -0.14 9.84 26.22; 4.87 4.86 26.09; 2.38 9.84 26.09; 0.50 2.19 25.50; 1.71 7.17 25.50; 3.60 6.24 25.03; 3.65 1.25 25.03; 1.13 3.94 24.67; 1.08 8.93 24.67; 4.23 7.99 24.20; 3.02 3.00 24.20; -0.15 5.32 23.60; 2.36 0.34 23.60; 2.37 5.33 23.49; 4.88 0.34 23.49; 1.71 7.99 22.88; 0.50 3.00 22.88; 3.64 3.93 22.42; 3.61 8.92 22.42; 1.08 6.24 22.05; 1.14 1.26 22.05; 3.03 2.18 21.59; 4.22 7.16 21.59; 2.33 4.84 21.01; -0.12 9.82 21.01; 4.85 4.86 20.84; 2.40 9.84 20.84; 0.49 2.19 20.28; 1.72 7.18 20.27; 3.59 6.22 19.80; 3.66 1.24 19.80; 1.10 3.95 19.44; 1.11 8.93 19.44; 4.29 7.95 18.97; 2.96 2.96 18.97; 4.88 5.30 18.31; 2.37 0.32 18.31; 2.35 5.31 18.35; -0.14 0.33 18.35; 1.78 7.98 17.62; 0.43 3.00 17.62; 3.56 3.90 17.21; 3.69 8.88 17.21; 1.08 6.28 16.86; 1.13 1.30 16.86; 2.93 2.18 16.38; 4.31 7.16 16.38; 2.33 4.92 15.91; 4.92 9.90 15.91; 2.37 3.59 6.00; 1.11 4.84 7.69; 2.37 3.59 9.39; 1.11 4.84 11.10; 2.39 3.60 12.77; 1.03 4.82 14.48; 2.37 1.10 6.00; 1.11 2.35 7.69; 2.36 1.10 9.40; 1.11 2.35 11.09; 2.39 1.10 12.78; 1.09 2.33 14.32; 2.37 8.58 6.00; 1.11 9.82 7.69; 2.36 8.58 9.40; 1.10 9.82 11.10; 2.40 8.58 12.78; 1.19 9.80 14.48; 2.37 6.09 6.00; 1.11 7.33 7.69; 2.36 6.09 9.40; 1.11 7.33 11.09; 2.39 6.09 12.78; 1.13 7.32 14.32; 4.89 3.59 6.00; 3.63 4.84 7.69; 4.89 3.60 9.40; 3.62 4.84 11.09; 4.85 3.60 12.78; 3.69 4.84 14.51; 4.89 1.10 6.00; 3.63 2.35 7.69; 4.89 1.10 9.40; 3.63 2.35 11.07; 4.86 1.10 12.78; 3.64 2.37 14.55; 4.89 8.58 6.00; 3.63 9.82 7.69; 4.89 8.58 9.39; 3.63 9.83 11.09; 4.86 8.58 12.77; 3.56 9.82 14.51; 4.89 6.09 6.00; 3.63 7.33 7.69; 4.89 6.08 9.40; 3.63 7.33 11.07; 4.87 6.08 12.78; 3.61 7.35 14.55"}, "run_times": ["structure search with the learned potential PET-MAD and D3 (156 atoms): 260 s on 16 vCPUs (Intel Xeon).", "r²SCAN+rVV10 relaxation of the stack in our DFT code (156 atoms): 2,095 s on 32 vCPUs (AMD EPYC).", "r²SCAN+rVV10 gating of the stack with frozen ions in our DFT code (156 atoms): 4,214 s on 60 vCPUs (Intel Xeon).", "r²SCAN+rVV10 gating of the stack in our DFT code, with no result: 7,060 s on 60 vCPUs (Intel Xeon).", "r²SCAN+rVV10 dielectric response of the bulk crystal in our DFT code (24 atoms): 160 s on 16 vCPUs (AMD EPYC)."]}